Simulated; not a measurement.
{"formula": "La5Zn2In5", "space_group": "C2/m", "property": "plasma frequency and Fermi velocity", "method": {"name": "r²SCAN", "program": "The DFT code and BoltzTraP2 26.3.1", "known_error": "In our tests on 28 metals, its plasma frequencies missed the measured ones by 13% in the median and were mostly too high, most of all in the magnets Fe and FeSn, at 1.7 and 2.6 times the measured."}, "notes": ["BoltzTraP2 interpolated the bands from 3562 irreducible k-points. The sums over the Fermi surface are at 300 K, without spin–orbit coupling. The plasma frequency is Drude's, unscreened. All electrons are taken to have one mean free path λ, which isn't calculated. Correlations that make electrons heavier are left out."], "values": {"plasma_frequency_eV": 2.1, "rms_fermi_velocity_1e5_m_per_s": 3.23, "resistivity_times_mean_free_path_1e-16_ohm_m2": 39.3, "lowest_plasma_frequency_eV": 1.59, "highest_plasma_frequency_eV": 2.37, "resistivity_times_mean_free_path_along_best_axis_1e-16_ohm_m2": 31.2, "resistivity_times_mean_free_path_along_worst_axis_1e-16_ohm_m2": 60.3}, "structure": {"cell": {"a": 16.629, "b": 4.946, "c": 10.709, "beta": 129.48}, "sites": [["La", "2a", 0, 0, 0], ["La", "4i", 0.132, 0, 0.4385], ["La", "4i", 0.164, 0, 0.8333], ["Zn", "4i", 0.3456, 0, 0.7949], ["In", "2d", 0, 0.5, 0.5], ["In", "4i", 0.2581, 0, 0.2703], ["In", "4i", 0.4703, 0, 0.1714]], "relaxed_in": "r²SCAN", "starting_structure": "a calculated one from the Alexandria database"}, "ground_state": {"method": "r²SCAN", "program": "dft", "energy_above_hull_meV_per_atom": 59, "magnetic_order": "none"}, "notes_on_the_results": {"notes": ["The plasma frequency is 2.37 eV at 15° from the normal to the bc plane, 2.26 at 15° from c and 1.59 along b, with a root mean square of 2.10. On their own k-mesh, these sums have 0.46 states per eV and atom at the Fermi level.", "The resistivity times λ is 31.2 × 10⁻¹⁶ Ω m² normal to the bc plane, 36.2 along c and 60.3 along b, with a harmonic mean of 39.3."]}, "run_times": {"this_property": ["r²SCAN single point with band energies, 10 runs (12 atoms, 135 k-points): from 12 s (bands at 72 k-points) to 98 s (bands at 1,781 k-points) on 16 vCPUs (AMD EPYC), summing to 8.2 min.", "BoltzTraP2, band interpolation and Boltzmann transport, 4 runs (12 atoms): from 4 s (7 bands, 72 irreducible k-points) to 10 s (8 bands, 1,352 irreducible k-points) on 4 vCPUs (AMD EPYC), summing to 24 s.", "BoltzTraP2, band interpolation and Boltzmann transport (12 atoms, 8 bands, 3,562 irreducible k-points): 26 s on 32 vCPUs (AMD EPYC).", "Together these used 2.4 vCPU-hours."]}}